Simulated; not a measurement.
{"property": "binding energies and charge levels of a defect pair", "host": "anatase TiO₂", "formula": "TiO2", "space_group": "I4_1/amd", "defect": "Nb on a site of Ti next to a vacancy of Ti", "symbol": "Nb_Ti–v_Ti", "method": "The defects' values and the gaps are calculated by DFT, and not measured. The main ones are the hybrid HSE06's, with r²SCAN's beside them where those were obtained. The program is the DFT code, a plane-wave PAW code, at 420 eV, with one mean-value k-point in each supercell. In every functional the cell is held at r²SCAN's lattice, and the host's sites and the distances between them are r²SCAN's. At each charge r²SCAN relaxed many starts in the small cell (sites, bonds made or broken, spins and random moves), and the best of those in the main cell. HSE06 then relaxed the best few at the charges that might be stable, with further starts where a carrier might settle on one atom. Charged cells have Kumagai and Oba's correction (Phys. Rev. B 89, 195205), by our own code, with the static permittivity. Band edges are the perfect crystal's in the same functional, a hybrid's from a coarse mesh plus r²SCAN's change to a fine one, and they aren't shifted to the measured gap. A hybrid's band edges have the atoms where its own relaxed perfect supercell has them. As a check of the size, r²SCAN's lowest structures were relaxed again in the large cell. There is no spin–orbit coupling, dispersion term or vibrational energy. Each run's spin is collinear and fixed. Open shells with no net spin were tried only on dangling bonds in a covalent crystal, or where some moments had turned over by themselves. Holes on separate anions were mostly tried only with parallel spins, so their net spin is undecided.", "known_error": "Against 60 measured levels of pairs, most of them in Si and none a deep one in an oxide, this method's HSE06 missed by 0.09 eV on average and by at most 0.42, so close levels or spins may be in the wrong order, and 14 of the 60 came out metastable or at or beyond a band's edge. Against 18 measured binding energies HSE06 missed by 0.21 eV on average and by at most 0.74, nearly always binding too strongly. Other functionals' values weren't checked against measurements. Levels in wide-gap oxides and nitrides are probably less sure, since they move with the share of exact exchange. The large cell moved about 95% of r²SCAN's levels and bindings by 0.09 eV or less, though it tends to move a layered host's further. Searching 61 defects again, with three times the random moves, found a lower state in HSE06 for 5 of them, by 0.2 to 0.5 eV, and at 7 of 183 stable charges.", "definitions": "The two parts are nearest neighbours of their kinds of site, and an interstitial lies beside its partner or on an atom beside it. A binding energy is the separate parts' energy less the pair's, so it's positive where they attract. At a fixed charge the parts share it in the cheapest way that their counted states allow, which may leave a hole (h⁺) or an electron (e⁻) to the crystal. At a given Fermi level each has its own stable charge, and electrons come and go at that level. A neutral defect is the lowest of its neutral state and its charged ones with their carriers given to the crystal, at the band's edge or self-trapped. Each charge has the lowest sites, shape and spin that were found for it, so a level may join states on unlike sites. Levels are thermodynamic. Stable charges, structures and unlabelled values are HSE06's. A level at or just beyond an edge is of a localised state, and may lie inside the real gap, above all where HSE06's is too narrow. Another functional's values are for the same charges, from its own valence band, and may lie outside its own gap. They're left out where no such state was obtained in it, or its lowest isn't counted. A state isn't counted if a carrier has over 30% of its weight spread on the far half of the atoms, so shallow, hydrogen-like levels are missing, and such a donor or acceptor shows as charged across the gap. Nor is one in which the host breaks down at an extreme charge, by joining its anions with more holes than the parts bring or by further atoms leaving their sites, though most that have a milder charge's shape do count, as do most pairs with v_O at +2. Such states weren't searched in full. A state's energy is its cell's less the perfect cell's, with its electrons exchanged at the valence band's top and no reservoir for its atoms. Its nearest atoms are in Å from its middle. An atom's moment is the spin in its share of the cell, which can be a neighbour's dangling bond's. A small v is a vacancy.", "notes_with_values_in_HSE06_unless_they_name_another_method": ["Some of these results are doubtful; see the notes after them."], "band_gap_eV": {"HSE06": 3.69, "r2SCAN": 2.53}, "binding_energies": {"at_fixed_charge": [{"reaction": "Nb_Ti(+1) + v_Ti(0) + h⁺ → Nb_Ti–v_Ti(+2)", "doubt": "Undecided, since in HSE06 it would move by -0.8 eV with the rearranged states that aren't counted.", "binding_eV": {"HSE06": 0.71}}, {"reaction": "Nb_Ti(+1) + v_Ti(0) → Nb_Ti–v_Ti(+1)", "binding_eV": {"HSE06": 0.35, "r2SCAN": 0.36, "r2SCAN_in_the_large_cell": 0.37}}, {"reaction": "Nb_Ti(+1) + v_Ti(-4) → Nb_Ti–v_Ti(-3)", "binding_eV": {"HSE06": 0.57, "r2SCAN": 0.55, "r2SCAN_in_the_large_cell": 0.54}}], "by_fermi_level_in_HSE06": [{"fermi_level": "the host's own trapped hole's", "reaction": "Nb_Ti(+1) + v_Ti(0) → Nb_Ti–v_Ti(+2) + e⁻", "doubt": "Undecided, since in HSE06 it would move by -1.3 eV with the rearranged states that aren't counted.", "binding_eV": {"HSE06": 0.71}}, {"fermi_level": "mid-gap", "reaction": "Nb_Ti(+1) + v_Ti(0) + 4 e⁻ → Nb_Ti–v_Ti(-3)", "binding_eV": {"HSE06": 0.4}}, {"fermi_level": "the conduction band's bottom", "reaction": "Nb_Ti(+1) + v_Ti(-4) → Nb_Ti–v_Ti(-3)", "binding_eV": {"HSE06": 0.57}}], "between_neutral_defects_in_HSE06": {"binding_eV": {"HSE06": 1.96}, "with_their_carriers_in_the_crystal": ["Nb_Ti(+1)"]}}, "stable_charges_in_HSE06": [2, 1, -3], "charge_transition_levels": [{"transition": "(+2/+1)", "above_valence_band_eV": {"HSE06": 0.91, "r2SCAN": 0.2, "r2SCAN_in_the_large_cell": 0.2}, "below_conduction_band_in_HSE06_eV": 2.78}, {"transition": "(+1/-3)", "above_valence_band_eV": {"HSE06": 1.83, "r2SCAN": 1.02, "r2SCAN_in_the_large_cell": 1.02}, "below_conduction_band_in_HSE06_eV": 1.86}], "levels_of_metastable_charges_between": [{"transition": "(+1/0)", "above_valence_band_eV": {"HSE06": 2.08, "r2SCAN": 1.36}, "below_conduction_band_in_HSE06_eV": 1.62}, {"transition": "(0/-1)", "above_valence_band_eV": {"HSE06": 2.0, "r2SCAN": 1.1}, "below_conduction_band_in_HSE06_eV": 1.69}, {"transition": "(-1/-2)", "above_valence_band_eV": {"HSE06": 2.16, "r2SCAN": 1.24}, "below_conduction_band_in_HSE06_eV": 1.53}, {"transition": "(-2/-3)", "above_valence_band_eV": {"HSE06": 1.1, "r2SCAN": 0.37}, "below_conduction_band_in_HSE06_eV": 2.59}], "parts_alone": {"Nb_Ti": {"stable_charges_in_HSE06": [1], "charge_transition_levels": []}, "v_Ti": {"stable_charges_in_HSE06": [0, -4], "charge_transition_levels": [{"transition": "(0/-4)", "above_valence_band_eV": {"HSE06": 1.89, "r2SCAN": 1.07, "r2SCAN_in_the_large_cell": 1.06}, "below_conduction_band_in_HSE06_eV": 1.8}], "levels_of_metastable_charges_between": [{"transition": "(0/-1)", "above_valence_band_eV": {"HSE06": 2.09, "r2SCAN": 1.36, "r2SCAN_in_the_large_cell": 1.32}, "below_conduction_band_in_HSE06_eV": 1.6}, {"transition": "(-1/-2)", "above_valence_band_eV": {"HSE06": 2.04, "r2SCAN": 1.21, "r2SCAN_in_the_large_cell": 1.24}, "below_conduction_band_in_HSE06_eV": 1.65}, {"transition": "(-2/-3)", "above_valence_band_eV": {"HSE06": 2.26, "r2SCAN": 1.27}, "below_conduction_band_in_HSE06_eV": 1.44}, {"transition": "(-3/-4)", "above_valence_band_eV": {"HSE06": 1.16, "r2SCAN": 0.42}, "below_conduction_band_in_HSE06_eV": 2.53}]}}, "states": [{"method": "HSE06", "charge": 2, "stable_for_fermi_levels_eV": [0.0, 0.91], "net_spin_μB": 3, "structure": "One Nb lies on a 6-fold site of Ti, with 6 O at 1.85 to 2.17 Å. A 6-fold site of Ti is empty, 2.82 Å from the Nb. Of the host's other atoms, these have drawn together: O–O from 2.79 to 1.18 Å. Of the host's other atoms, these have drawn apart: Ti–O from 1.99 to 2.78 Å, Ti–O from 1.93 to 2.63 Å, Ti–O from 1.99 to 2.81 Å and Ti–O from 1.93 to 2.87 Å. Its largest moments, in μB, are 0.98 on O, 0.95 on O and 0.90 on O.", "energy_eV": {"HSE06": 453.59}, "of_which_Kumagai_Oba_correction_eV": -0.103, "nearest_atoms": ["Nb 0.85 0.00 1.13", "O -1.53 -1.28 -1.26", "O -2.28 -0.37 -1.17", "O -1.00 0.03 1.10", "O 1.09 -0.08 -0.70", "O 1.03 1.88 1.68", "O 1.01 -1.88 1.69", "O -0.88 1.95 -1.62", "O 2.97 0.02 0.87", "O 1.07 0.00 3.29", "O -0.80 -0.12 -3.49"], "next_state_found": {"method": "HSE06", "higher_by_eV": {"HSE06": 0.04}, "net_spin_μB": 1, "structure": "One Nb lies on a 6-fold site of Ti, with 6 O at 1.85 to 2.18 Å. A 6-fold site of Ti is empty, 2.80 Å from the Nb. Of the host's other atoms, these have drawn together: O–O from 2.79 to 1.18 Å. Of the host's other atoms, these have drawn apart: Ti–O from 1.99 to 2.86 Å, Ti–O from 1.93 to 2.81 Å, Ti–O from 1.99 to 2.76 Å and Ti–O from 1.93 to 2.69 Å. Its largest moments, in μB, are 0.96 on O, 0.96 on O and -0.88 on O. With opposed moments it may be a broken-symmetry stand-in, in which case the true spin state and the gaps to other spins may differ."}}, {"method": "HSE06", "charge": 1, "stable_for_fermi_levels_eV": [0.91, 1.83], "net_spin_μB": 2, "structure": "One Nb lies on a 6-fold site of Ti, with 6 O at 1.84 to 2.17 Å. One O lies between the sites, with 1 O at 1.18 Å. A 6-fold site of Ti is empty, 2.82 Å from the Nb and 1.47 Å from the O. A 3-fold site of O is empty, 3.68 Å from the Nb and 1.21 Å from the O. The two empty sites are 1.93 Å apart. Those two atoms are 3.66 Å apart. Of the host's other atoms, these have drawn apart: O–Ti from 1.93 to 2.61 Å and Ti–O from 1.99 to 2.71 Å. Its largest moments, in μB, are 1.02 on O and 0.90 on O.", "energy_eV": {"HSE06": 454.501}, "of_which_Kumagai_Oba_correction_eV": -0.08, "nearest_atoms": ["Nb 1.49 0.77 1.81", "O -1.10 -0.40 -0.51", "O -1.76 0.58 -0.42", "O -0.35 0.78 1.80", "O 1.74 0.68 -0.02", "O -0.19 -2.61 -2.05", "O 1.68 2.65 2.36", "O 1.68 -1.11 2.37", "O -0.22 2.71 -0.91", "O 3.62 0.79 1.54", "O 1.71 0.77 3.97", "Ti -0.19 -3.27 -0.38", "O -0.16 0.70 -2.67", "Ti -0.18 -1.02 -3.09"], "next_state_found": {"method": "HSE06", "higher_by_eV": {"HSE06": 1.25}, "net_spin_μB": 2, "structure": "One O lies between the sites, with 1 O at 1.30 Å and 1 Ti at 2.03 Å. One Nb lies on a 6-fold site of Ti, with 6 O at 1.82 to 2.17 Å. A 6-fold site of Ti is empty, 1.33 Å from the O and 2.82 Å from the Nb. A 3-fold site of O is empty, 1.28 Å from the O and 3.67 Å from the Nb. The two empty sites are 1.93 Å apart. Those two atoms are 3.80 Å apart. Its largest moments, in μB, are 0.91 on O, 0.56 on O and 0.42 on O."}}, {"method": "HSE06", "charge": 0, "stable_for_fermi_levels_eV": null, "net_spin_μB": 1, "structure": "One O lies between the sites, with 1 O at 1.30 Å and 1 Ti at 2.04 Å. One Nb lies on a 6-fold site of Ti, with 6 O at 1.80 to 2.17 Å. A 6-fold site of Ti is empty, 1.32 Å from the O and 2.85 Å from the Nb. A 3-fold site of O is empty, 1.24 Å from the O and 3.69 Å from the Nb. The two empty sites are 1.93 Å apart. Those two atoms are 3.82 Å apart. Its largest moments, in μB, are 0.56 on O and 0.43 on O.", "energy_eV": {"HSE06": 456.577}, "of_which_Kumagai_Oba_correction_eV": 0}, {"method": "HSE06", "charge": -1, "stable_for_fermi_levels_eV": null, "net_spin_μB": 0, "structure": "One Nb lies on a 6-fold site of Ti, with 7 O at 1.78 to 2.11 Å. One O lies 0.75 Å from a 3-fold site of O, with 1 O at 1.41 Å, 1 Ti at 2.03 Å and 1 Nb at 2.08 Å. A 6-fold site of Ti is empty, 2.94 Å from the Nb and 2.10 Å from the O. A 3-fold site of O is empty, 3.78 Å from the Nb and 2.37 Å from the O. The two empty sites are 1.93 Å apart. Those two atoms are 2.08 Å apart. Of the host's other atoms, these have drawn apart: O–Ti from 1.93 to 3.06 Å.", "energy_eV": {"HSE06": 458.578}, "of_which_Kumagai_Oba_correction_eV": 0.127}, {"method": "HSE06", "charge": -2, "stable_for_fermi_levels_eV": null, "net_spin_μB": 1, "structure": "One Nb lies on a 6-fold site of Ti, with 6 O at 1.80 to 2.17 Å. A 6-fold site of Ti is empty, 2.85 Å from the Nb. Its largest moments, in μB, are 0.89 on O.", "energy_eV": {"HSE06": 460.735}, "of_which_Kumagai_Oba_correction_eV": 0.327}, {"method": "HSE06", "charge": -3, "stable_for_fermi_levels_eV": [1.83, 3.69], "net_spin_μB": 0, "structure": "One Nb lies on a 6-fold site of Ti, with 6 O at 1.80 to 2.17 Å. A 6-fold site of Ti is empty, 2.85 Å from the Nb.", "energy_eV": {"HSE06": 461.833}, "of_which_Kumagai_Oba_correction_eV": 0.532, "nearest_atoms": ["Nb 0.00 -0.87 -1.12", "O 0.00 0.92 -1.16", "O 0.00 -1.13 0.71", "O 1.89 -1.05 -1.68", "O -1.89 -1.04 -1.68", "O 1.98 0.87 1.60", "O -1.99 0.87 1.59", "O 0.00 2.89 0.65", "O 0.00 -2.99 -0.87", "O 0.00 -1.08 -3.29", "O 0.00 0.88 3.45"], "next_state_found": {"method": "HSE06", "higher_by_eV": {"HSE06": 0.19}, "net_spin_μB": 0, "structure": "One Nb lies on a 6-fold site of Ti, with 6 O at 1.83 to 2.05 Å. A 6-fold site of Ti is empty, 3.74 Å from the Nb."}}], "search": {"charges_tried": [-5, -4, -3, -2, -1, 0, 1, 2], "r2SCAN_relaxations_in_the_small_cell": 457, "r2SCAN_relaxations_in_the_main_cell": 52, "HSE06_relaxations": 31}, "host_crystal": {"lattice": "relaxed in r²SCAN", "primitive_cell_Å": ["-3.7778 0.0000 0.0000", "0.0000 -3.7778 0.0000", "1.8889 1.8889 4.7916"], "atoms_Å": ["Ti 0.0000 -0.9445 1.1979", "Ti -1.8889 -0.9445 3.5937", "O 0.0000 -2.8334 0.7885", "O -1.8889 0.9445 4.0031", "O 0.0000 -0.9445 3.1843", "O -1.8889 -0.9445 1.6073"], "static_permittivity_in_r2SCAN_xx_yy_zz": [57.0, 57.0, 27.0], "supercells": {"small": {"atoms": 72, "nearest_image_Å": 9.6}, "main": {"atoms": 162, "nearest_image_Å": 12.8, "matrix": [[2, -1, 2], [1, -2, -2], [4, 1, 1]], "k_point": [0.23, -0.23, -0.208]}, "large": {"atoms": 324, "nearest_image_Å": 16.5}}}, "notes_on_the_results": {"notes_with_values_in_HSE06_unless_they_name_another_method": ["The perfect crystal may itself gain by joining two O atoms where the Fermi level is near the valence band, so values there may be those of a metastable host.", "Nb_Ti–v_Ti(+2) has another spin within 0.1 eV, so its spin is undecided.", "Nb_Ti–v_Ti(+2) has more bonds between the host's anions than at -3, so its further holes may be held by the rearranged host as much as by the defect.", "Nb_Ti–v_Ti(+1) has more of the host's atoms off their sites than at -3, so its further carriers may be held by the rearranged host as much as by the defect.", "Nb_Ti–v_Ti(0) has more of the host's atoms off their sites than at -3, so its further carriers may be held by the rearranged host as much as by the defect.", "Nb_Ti(+3) has a state in which atoms of the host have joined or left their sites to take the further holes, which isn't counted. It would lie under the less positive charges for a Fermi level below 0.78 eV.", "v_Ti(0) has more of the host's atoms off their sites than at -4, so its further carriers may be held by the rearranged host as much as by the defect.", "v_Ti(+1) has a state in which atoms of the host have joined or left their sites to take the further holes, which isn't counted. It would lie under the less positive charges for a Fermi level below 1.34 eV.", "In HSE06 the host traps a hole by itself, 0.54 eV from the band's edge, so a further one that a defect holds no more than 0.05 eV deeper isn't counted."]}, "run_times": ["search of many r²SCAN relaxations, four at a time, in the small cell, 13 runs (71 to 72 atoms): 654 to 2,792 s each on 16 vCPUs (AMD EPYC, Intel Xeon).", "r²SCAN relaxation, in the main cell, 53 runs: 55 to 670 s each on 8 vCPUs (AMD EPYC, Intel Xeon).", "HSE06 band edges, in the primitive cell (6 atoms): 9 s on 32 vCPUs (AMD EPYC).", "r²SCAN band edges, in the primitive cell, 2 runs (6 atoms): 6 to 23 s each on 32 vCPUs (AMD EPYC).", "HSE06 relaxation, in the main cell, 32 runs: 6 to 32 s each on one H100.", "r²SCAN relaxation, in the large cell, 4 runs: 5 to 18 s each on one H100.", "HSE06 band edges, in the primitive cell (6 atoms): 13 s on 16 vCPUs (Intel Xeon)."]}